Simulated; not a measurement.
{"formula": "TiPd3", "space_group": "P6_3/mmc", "property": "relaxed structure and ground state", "method": {"name": "PBE0", "program": "dft", "in_general": "The crystal is relaxed with density functional theory in a plane-wave PAW code, using PBE0, a hybrid functional with a quarter of exact exchange, with spin. DFT starts from a learned potential's guess (PET-MAD or PET-OMat) where that lies near the starting structure, and from the starting structure too where the guess goes far. A few collinear magnetic orders are tried wherever a moment survives, and the relaxation keeps the starting symmetry unless such an order lowers it. All this is at 0 K, for perfectly ordered crystals, without zero-point energy, spin–orbit coupling, a Hubbard U or long-range dispersion forces. Here r²SCAN relaxes each crystal first and searches its magnetic orders. PBE0 then relaxes it again on a coarser k-mesh, and its energy is corrected to the usual mesh by the change that r²SCAN shows between the two. In HSE06, where we tested it, that leaves an error of about 2 meV per atom in an insulator, and up to 20 in a metal. Where both functionals give a crystal no moments and a gap of over 0.15 eV, and r²SCAN shows that the coarser mesh displaces its structure, that is corrected in the same way."}, "notes": ["PBE0 began from r²SCAN's result, and ran on a coarser k-mesh. Its energy is corrected to the usual mesh by the change that r²SCAN shows between the two, which in a metal leaves it uncertain by 5 to 20 meV per atom."], "values": {"volume_Å3_per_atom": 14.67, "density_g_per_cm3": 10.39, "band_gap_eV": 0.0, "magnetic_order": "none"}, "structure": {"cell": {"a": 5.497, "c": 8.97}, "sites": [["Ti", "2a", 0, 0, 0], ["Ti", "2c", "1/3", "2/3", 0.25], ["Pd", "6g", 0.5, 0, 0], ["Pd", "6h", 0.8338, 0.6676, 0.25]], "relaxed_in": "PBE0", "starting_structure": "a calculated one from the Materials Project", "before_relaxation": {"space_group": "P6_3/mmc", "cell": {"a": 5.514, "c": 8.99}, "sites": [["Ti", "2a", 0, 0, 0], ["Ti", "2c", "1/3", "2/3", 0.25], ["Pd", "6g", 0.5, 0, 0], ["Pd", "6h", 0.8335, 0.667, 0.25]]}}, "notes_on_the_results": {"notes": ["Relaxed TiPd₃: space group P6_3/mmc, 16 atoms in the primitive cell, 14.67 Å³ per atom, 10.39 g/cm³", "Neighbours: Ti1 has 12 Pd (6 at 2.74 and 6 at 2.75 Å) [cuboctahedron]. Ti2 has 12 Pd at 2.75 Å [anticuboctahedron]. Pd1 has 4 Ti at 2.75 Å and 8 Pd at 2.75 Å [cuboctahedron]. Pd2 has 8 Pd (2 at 2.74, 4 at 2.75 and 2 at 2.76 Å) and 4 Ti (2 at 2.74 and 2 at 2.75 Å) [anticuboctahedron]. The shortest Ti–Ti distance is 3.89 Å.", "Formation energy: −0.756 eV per atom, from ω-Ti (space group P6/mmm; PBE0 puts this form 12 meV per atom lower than hcp Ti) and fcc Pd (space group Fm-3m, ferromagnetic in the lowest state that our search found in PBE0, unlike the real metal).", "Magnetism: no moments. No lower state with moments came from a search in r²SCAN, or from a start with high spins in PBE0.", "r²SCAN had relaxed the crystal to 14.76 Å³ per atom.", "Band gap (PBE0): none, so it is a metal."]}, "run_times": {"this_calculation": ["r²SCAN single point, 7 runs (16 atoms): from 6 s (75 k-points) to 30 s (486 k-points) on 4 vCPUs (AMD EPYC), summing to 2.2 min.", "r²SCAN relaxation (16 atoms, 245 k-points, 5 steps): 10 s on 16 vCPUs (AMD EPYC).", "PBE0 single point (16 atoms, 75 k-points): 2.1 min on 16 vCPUs (Intel Xeon).", "PBE0 single point, 2 runs (16 atoms, 75 k-points, spin-polarised): 3.2 to 12 min each on 32 vCPUs.", "PBE0 relaxation (16 atoms, 75 k-points, 4 steps): 8.6 min on 16 vCPUs (Intel Xeon).", "Together these used 11 vCPU-hours."]}}